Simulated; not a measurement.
{"formula": "Co2PdNb4Se12", "space_group": "C2/m", "property": "surface energy and work function", "of": {"face": "(1 0 0)", "termination": "Se (out of NbSe), with half a plane of Se at 0.80 Å, Nb at 1.68 Å, Co at 1.84 Å, half a plane of Se at 2.29 Å, NbSe (out of NbSe2) at 3.13 Å and Se at 3.46 Å beneath it as cut"}, "method": {"name": "r²SCAN+rVV10 on a slab", "program": "dft", "known_error": "In our r²SCAN tests, work functions were 0.2 eV too low on average and up to 0.7 (37 faces of 16 crystals), and five elements' mean surface energies within 21% of measurement; compounds' are untested."}, "notes": ["The surface stress is rough: in our test on one face of a metal, it went from 0.8 to 1.9 N/m with the mesh and the thickness.", "Layers, chains or molecules can stay where the learned potential left them, with forces under the limit, so the outer atoms' moves are unsure.", "The cut isn't flat, but goes round some atoms.", "The cut breaks 3.0 Nb–Se (2.71 Å) bonds per nm², for the two new faces together.", "The slab is bare and stoichiometric. A learned potential (PET-OMat) chose its cut and starting positions, from which r²SCAN+rVV10 relaxed it. A reconstruction may have been missed, and no other thickness was tried."], "caution": "The crystal's structure or ground state is in some doubt; see the notes after the results.", "values": {"surface_energy_J_per_m2": 0.37, "work_function_eV": 5.4, "tensile_surface_stress_averaged_over_directions_N_per_m": 0.1, "outer_atoms_move_out_from_slab_middle_A": {"Se": -0.23}}, "structure": {"cell": {"a": 13.027, "b": 3.409, "c": 19.236, "beta": 108.44}, "sites": [["Co", "4i", 0.2287, 0, 0.2828], ["Pd", "2a", 0, 0, 0], ["Nb", "4i", 0.2579, 0, 0.5947], ["Nb", "4i", 0.3784, 0, 0.8503], ["Se", "4i", 0.0369, 0, 0.8831], ["Se", "4i", 0.1284, 0, 0.453], ["Se", "4i", 0.1926, 0, 0.0733], ["Se", "4i", 0.1868, 0, 0.7648], ["Se", "4i", 0.378, 0, 0.3902], ["Se", "4i", 0.4019, 0, 0.7193]], "relaxed_in": "r²SCAN+rVV10", "starting_structure": "a calculated one from the Materials Project", "slab": {"atoms": 38, "thickness_A": 12.4, "surface_cell": {"a": 3.41, "b": 19.24, "gamma": 90.0}}}, "ground_state": {"method": "r²SCAN+rVV10", "program": "dft", "energy_above_hull_meV_per_atom": 0, "magnetic_order": "none"}, "notes_on_the_results": {"notes": ["The slab has a gap of 0.16 eV, at whose middle the Fermi level is taken.", "The remaining notes are on the crystal's structure and ground state.", "The ground state's bands, in r²SCAN+rVV10, touch or overlap only slightly, and that functional can close a real gap."]}, "run_times": {"this_property": ["The learned potential PET-OMat, first guess at the structure, which DFT may not use (19 atoms): 12 s on 4 vCPUs (AMD EPYC).", "The learned potential PET-OMat, screening and relaxations of candidate slabs, 4 runs: from 10 s (at most 128 atoms) to 4.8 min (at most 112 atoms, 15 faces) on 16 vCPUs (AMD EPYC), summing to 8.6 min.", "r²SCAN+rVV10 relaxation in a fixed cell, 3 runs (cell with vacuum): from 80 s (38 atoms, 22 k-points, 7 steps) to 4.4 min (76 atoms, 11 k-points, 7 steps) on 16 vCPUs (AMD EPYC), summing to 7.2 min.", "r²SCAN+rVV10 single point, 6 runs: from 58 s (38 atoms, 48 k-points, cell with vacuum) to 4.2 min (76 atoms, 32 k-points, cell with vacuum) on 16 vCPUs (AMD EPYC), summing to 11 min.", "r²SCAN+rVV10 single point with band energies (38 atoms, 48 k-points, bands at 16 k-points, cell with vacuum): 1.8 min on 16 vCPUs (AMD EPYC).", "Together these used 7.5 vCPU-hours.", "These runs were for 3 cuts of its faces together."]}}